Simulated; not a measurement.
{"formula": "HgPdRh2O6", "space_group": "Cmmm", "property": "band gap", "method": {"name": "HSE06, without phonons or spin–orbit coupling", "program": "dft", "known_error": "In our tests HSE06 left no gap in two magnets that are measured to have one of about 1 eV or more."}, "notes": ["The calculation keeps the crystal's symmetry, so it could miss a gap that needs orbitals or charges to order, or atoms to pair.", "Spin–orbit coupling, which is left out, can open a gap in a partly filled 4d or 5d shell.", "An atomic sphere holds only a third to three quarters of a 4d or 5d ion's spin.", "The remaining notes are on the crystal's structure and ground state.", "Without a U, r²SCAN can turn an insulating oxide or halide with moments into a metal.", "The magnetic orders were compared without spin–orbit coupling, which is strong on Rh, and can change which is lowest.", "r²SCAN can give a metal moments that are too large, or that the real one lacks, and can choose the wrong order."], "structure": {"cell": {"a": 7.184, "b": 10.483, "c": 3.064}, "sites": [["Hg", "2a", 0, 0, 0], ["Pd", "2b", 0.5, 0, 0], ["Rh", "4f", 0.25, 0.25, 0.5], ["O", "4j", 0, 0.1814, 0.5], ["O", "8p", 0.2033, 0.3703, 0]], "relaxed_in": "r²SCAN", "starting_structure": "a calculated one from the Open Quantum Materials Database"}, "values": {"band_gap_eV": 0.0, "sizes_of_the_largest_moments_within_atomic_spheres_μB": {"Rh": 0.42, "O": 0.22, "Pd": 0.22}}, "ground_state": {"method": "r²SCAN", "program": "dft", "energy_above_hull_meV_per_atom": 13, "band_gap_eV": 0.0, "band_gap_with_spin_orbit_eV": 0.0, "magnetic_order": "ferromagnetic"}, "notes_on_the_results": {"notes": ["Neither spin has a gap at the Fermi level in HSE06."]}, "run_times": {"this_property": ["HSE06 single point with band energies, 2 runs (10 atoms, 150 k-points, bands at 12 k-points, spin-polarised): 46 to 79 s each on 16 vCPUs (Intel Xeon).", "PBEsol+U single point, 6 runs (10 atoms, 45 k-points, spin-polarised): 8 to 13 s each on 4 vCPUs (Intel Xeon), summing to 62 s.", "PBEsol+U search for the lowest filling of the orbitals (10 atoms, 45 k-points, spin-polarised, light settings): 2.1 min on 4 vCPUs (Intel Xeon).", "Together these used 46 vCPU-minutes."]}}